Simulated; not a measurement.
{"formula": "CaFe(SO4)2", "space_group": "C2/m", "property": "effective masses", "method": {"name": "r²SCAN+U without spin–orbit coupling or phonons, as the bare bands' conductivity masses, averaged over each edge's carriers at 300 K", "program": "The DFT code and BoltzTraP2 26.3.1"}, "notes": ["A carrier's mass is the harmonic mean over directions.", "The distance to the next band is the least at one k-point, among the states within 0.1 eV of the edge.", "The masses are averaged over magnetic domains.", "The moments are held in their order, which a real crystal may have lost at 300 K. Another order, even of nearly the same energy, can halve or double a heavy mass.", "Values are capped at 50 mₑ. A heavier mass is only rough, and the interpolation's noise can make it far too light.", "These masses can depend strongly on the U, and with the same U two codes differed by a quarter in one of our tests. Real carriers in such a crystal may hop as small polarons, which are left out.", "The remaining notes are on the crystal's structure and ground state.", "In our tests on oxides, the gap in r²SCAN with a U missed measured ones by 0.5 eV on average, and was about as often too wide as too narrow.", "r²SCAN+U can choose the wrong magnetic order, or give one to a crystal that really has none.", "With a U, an order of the d orbitals can distort a crystal far more than it really does."], "caution": "Some of these results are doubtful; see the notes after them.", "values": {"electron_mass_mₑ": "over 50", "electron_masses_by_direction_mₑ": {"along b": "over 50", "along a": "over 50", "along c": "over 50"}, "electron_density_of_states_mass_mₑ": 25, "effective_density_of_conduction_states_at_300_K_per_cm3": 3.2e+21, "distance_to_the_next_conduction_band_of_its_spin_eV": 0.08, "hole_mass_mₑ": 13, "hole_masses_by_direction_mₑ": {"along a": 6.2, "along b": 18, "normal to the ab plane": "over 50"}, "hole_density_of_states_mass_mₑ": 13, "effective_density_of_valence_states_at_300_K_per_cm3": 1.2e+21, "distance_to_the_next_valence_band_of_its_spin_eV": 1.44}, "structure": {"cell": {"a": 8.845, "b": 5.166, "c": 6.678, "beta": 91.41}, "sites": [["Ca", "2a", 0, 0, 0], ["Fe", "2c", 0, 0, 0.5], ["S", "4i", 0.3358, 0, 0.217], ["O", "4i", 0.18, 0, 0.2916], ["O", "4i", 0.3303, 0, 0.9977], ["O", "8j", 0.082, 0.2657, 0.7123]], "relaxed_in": "r²SCAN+U (U = 2.5 eV on Fe)", "starting_structure": "a calculated one from the Alexandria database"}, "ground_state": {"method": "r²SCAN+U", "program": "dft", "energy_above_hull_meV_per_atom": 59, "magnetic_order": "antiferromagnetic"}, "notes_on_the_results": {"notes": ["Electrons: 83 mₑ along b, 87 along a and 920 along c, with a harmonic mean of 120. Their density-of-states mass, with all bands and valleys, is 25.2 mₑ. At the edge's own wavevector, the next band of its spin lies 0.22 eV higher. Among the states within 0.1 eV of the edge, that vertical distance falls to about 0.08 eV.", "Holes: 6.19 mₑ along a, 18.0 along b and 140 normal to the ab plane, with a harmonic mean of 13.4. Their density-of-states mass, with all bands and valleys, is 13.0 mₑ. At the edge's own wavevector, the next band of its spin lies 1.61 eV lower. Among the states within 0.1 eV of the edge, that vertical distance falls to about 1.44 eV.", "The magnetic cell is twice as large as the crystal's primitive cell. That folds the bands, so the next band can be the same one, brought from another wavevector.", "The remaining notes are on the crystal's structure and ground state.", "The crystal's relaxation began in space group P-3m1 with 12 atoms in the primitive cell, and didn't keep that symmetry."], "on_the_method": {"known_error": "We have no test on magnets or on bands as narrow as its electrons' and holes', whose masses depend strongly on the functional and the U, and whose real carriers often hop as small polarons."}}, "run_times": {"this_property": ["r²SCAN+U single point with band energies, 4 runs (24 atoms, 144 k-points, spin-polarised): from 63 s (bands at 101 k-points) to 1.8 min (bands at 320 k-points) on 16 vCPUs (AMD EPYC), summing to 5.9 min.", "BoltzTraP2, band interpolation and Boltzmann transport (24 atoms, 6 bands, 288 irreducible k-points): 5 s on 4 vCPUs (AMD EPYC).", "Together these used 94 vCPU-minutes."]}}